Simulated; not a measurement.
{"material": "amorphous La₂Si₂O₇", "defect": "Zn in place of La", "method": "These results are calculated by density functional theory, in the hybrid HSE06 unless a key names another functional. The film is modelled by 6 periodic cells, with no surface, which were chosen from 8 for a low energy, a wide gap and few dangling bonds. First the learned potential PET-MAD-S 1.6 quenched them from the melt at about 70 K/ps, with springs to keep hot anions from pairing. r²SCAN then aged each by keeping whichever of over 100 local disturbances lowered it, and r²SCAN+rVV10 relaxed it to zero stress. Plain r²SCAN then relaxed its atoms once more. Each site is a random La atom of a cell. The film only relaxes about the defect, and isn't melted or annealed with it, so an impurity that was there during growth may be bonded otherwise. Our plane-wave PAW DFT code relaxed each charge at fixed volume and spin, first in r²SCAN (500 eV) from distorted starts and from the neighbouring charges' structures, and then in HSE06 (450 eV) from the best of those, at Γ. Spin–orbit coupling and zero-point motion are left out. Charged cells have Kumagai and Oba's correction, and vertical levels that of Gake et al., both in our own code, with the film's dielectric constants from perturbation theory in r²SCAN, at Γ in one to three of its cells.", "known_error": "In our tests, mostly on vacancies, H and main-group guests in oxides and nitrides, a site's thermodynamic level in HSE06 moved by 0.05 eV in VASP at the same structures (root mean square), by 0.2 in a cell four times as large, and by 0.2 with 60% more starts, which moved a mean of six sites by 0.1. Most hardly moved, and a few by 1 eV or more. Those starts moved HSE06's vertical levels by 0.4 eV, and formation energies in both HSE06 and r²SCAN by 0.2, apart from two sites in Si₃N₄. Where we compared them, HSE06's gaps of such cells lay from about 1.5 eV under measured ones (SiO₂ and AlN) to about 1 over (Nb₂O₅), so whether a level near an edge is in a real film's gap isn't settled.", "check_against_measurements": "In HSE06, eleven vertical levels in amorphous oxides were 0.9 eV from measured absorption, photoemission and detrapping energies (root mean square), which misses our bar of 0.6, though an absorption also has the attraction that these leave out. The error in a change was 1.2 eV, against 2.1 for predicting none. HSE06's thermodynamic levels in two silicate glasses failed against redox potentials in melts: under 80% of pairs were in order, and changes were worse than predicting none. A melt compensates each charge and these cells don't, and the errors follow the defect's charge, by about 1 eV for each unit.", "definitions": "A level is the Fermi level at which two relaxed charges are equal in energy, whatever barrier lies between them. A vertical level keeps the atoms of its first charge, and has no attraction between electron and hole. Each method's edges are its own highest filled and lowest empty levels of the same cell with nothing added. They can be tail states, and they and the film's own traps can lie on the miscoordinated atoms that a fast quench leaves. U is the level at which a charge gains an electron less that at which it loses one. It is given only at sites where every carrier is on or beside the defect, and the spin on the Zn changes in both steps with no bond between anions made or broken, so its mean needn't be the difference of the mean levels. A carrier counts as spread if under about half of it lies in a sphere of 15 atoms' volume. So small a cell can't hold a shallow, hydrogen-like state. A state with no unpaired electron is spin-restricted. Each method has its own state of each charge, which is the lowest that it found, except that one with a spread carrier has to be 0.7 eV lower to count, and one with a carrier trapped elsewhere 0.5 eV. Charges that weren't tried can be lower, as the film itself can trap further carriers. A bond is any contact within 0.45 Å of the covalent radii's sum that no third atom bridges at over 80°. Formation energies have the Fermi level at the method's own valence edge, and exchange atoms with hcp Zn and double hcp La. They leave out what the glass itself gained, where undoing the defect shows a gain. If the Zn held all the change, its formal valence would be the charge plus 3. An atom's spin or share is that in its Voronoi cell.", "charges_tried": ["0", "−1"], "site": "5 of 6", "place_angstrom": [4.78, 4.21, 3.66], "bonds_of_the_La_that_was_there_in_r2scan": "O at 2.31, O at 2.32, O at 2.47, O at 2.49, O at 2.56, O at 2.68, O at 2.80, O at 2.89, O at 2.89 Å", "the_host_cells_atoms_by_number_of_bonds_in_r2scan": {"La": {"7": 4, "8": 13, "9": 3}, "O": {"2": 2, "3": 37, "4": 31}, "Si": {"4": 20}}, "structure_before_relaxing_made_from_the_r2scan_host": {"lattice_angstrom": [[11.786, 0.058, 0.11], [0.051, 11.281, -0.24], [0.107, -0.241, 11.636]], "positions_angstrom": {"La1": [4.64, 8.33, 8.77], "La2": [4.33, 10.48, 3.99], "La3": [0.31, 7.92, 4.21], "La4": [5.18, 3.74, 9.41], "La5": [7.48, 11.22, 8.01], "La6": [5.59, -0.11, 11.48], "La7": [0.71, 4.44, 2.29], "La8": [8.58, 6.7, 8.09], "La9": [9.68, 0.58, 11.57], "La10": [11.52, 8.8, 8.54], "La11": [2.45, 5.19, 6.98], "La12": [11.77, 4.0, 9.86], "La13": [10.41, 7.96, 0.88], "La14": [6.3, 6.34, 0.72], "La15": [2.99, 0.35, 8.51], "La16": [12.07, 11.17, 2.31], "La17": [8.87, 5.41, 3.88], "La18": [8.49, 3.2, 6.7], "La19": [7.99, 10.57, 2.6], "O20": [4.79, 10.36, 1.65], "O21": [6.49, 4.02, 1.76], "O22": [2.78, 7.4, 10.29], "O23": [6.23, 8.9, 3.96], "O24": [8.56, 5.87, 1.37], "O25": [8.06, 9.65, 6.59], "O26": [0.55, 6.13, 5.84], "O27": [2.44, 9.76, 0.33], "O28": [11.92, 0.78, 7.49], "O29": [6.97, 8.13, 9.32], "O30": [4.5, 5.45, 10.89], "O31": [4.48, 1.74, 5.13], "O32": [2.77, 1.44, 0.52], "O33": [9.53, 3.14, 4.54], "O34": [11.97, 8.89, 2.26], "O35": [10.41, 8.49, 6.34], "O36": [2.8, 3.29, 2.46], "O37": [3.59, 2.59, 7.53], "O38": [2.21, 9.66, 9.34], "O39": [0.2, 4.15, 7.41], "O40": [1.77, 1.69, 9.85], "O41": [11.02, 6.5, 8.27], "O42": [6.56, 6.21, 3.85], "O43": [0.2, 0.73, 0.2], "O44": [4.75, 5.94, 8.18], "O45": [3.5, 8.15, 1.96], "O46": [9.35, 1.18, 7.39], "O47": [9.44, 8.17, 9.94], "O48": [12.16, 8.43, 10.85], "O49": [7.64, 8.42, 0.37], "O50": [4.57, 5.13, 5.78], "O51": [6.71, 3.13, 4.75], "O52": [9.6, 1.11, 2.65], "O53": [2.24, 4.91, 9.64], "O54": [4.41, 5.82, 2.05], "O55": [9.76, 5.34, 6.28], "O56": [11.77, 2.39, 3.24], "O57": [9.77, 10.25, 0.97], "O58": [2.67, 7.62, 7.2], "O59": [8.24, 7.52, 5.2], "O60": [10.84, 5.45, 0.23], "O61": [4.05, 9.81, 6.74], "O62": [7.81, 10.37, 10.43], "O63": [10.66, 1.94, 9.59], "O64": [0.79, 3.28, 0.23], "O65": [5.9, 7.36, 6.23], "O66": [2.18, 6.11, 0.66], "O67": [10.77, 6.39, 3.15], "O68": [6.58, 1.52, 6.77], "O69": [6.47, 0.42, 4.32], "O70": [4.89, 1.89, 2.09], "O71": [7.13, 4.95, 10.31], "O72": [6.96, 5.07, 7.14], "O73": [2.68, 8.84, 4.7], "O74": [7.47, 2.58, 9.24], "O75": [2.68, 0.6, 3.01], "O76": [1.42, 9.88, 6.72], "O77": [2.5, 3.5, 5.28], "O78": [9.9, 3.74, 2.1], "O79": [10.26, 10.76, 8.91], "O80": [7.21, 1.38, 1.05], "O81": [5.1, -0.34, 9.29], "O82": [2.03, 6.26, 3.23], "O83": [5.51, 2.39, 11.3], "O84": [0.24, 10.82, 4.57], "O85": [9.04, 3.42, 11.34], "O86": [2.29, 0.83, 6.03], "O87": [9.29, 4.47, 8.9], "O88": [9.38, 9.58, 4.1], "O89": [4.91, 8.66, 11.22], "Si90": [6.12, 2.6, 1.15], "Si91": [6.63, 7.56, 4.73], "Si92": [2.94, 5.83, 10.77], "Si93": [0.93, 11.26, 5.9], "Si94": [3.02, 6.6, 2.03], "Si95": [10.56, 0.88, 8.4], "Si96": [10.17, 2.49, 3.23], "Si97": [5.58, 5.83, 6.78], "Si98": [6.15, 1.7, 5.23], "Si99": [3.16, 2.26, 5.98], "Si100": [2.76, 8.93, 6.3], "Si101": [3.22, 1.8, 2.07], "Si102": [3.91, 9.25, 0.87], "Si103": [1.92, 8.78, 10.65], "Si104": [1.44, 1.59, 11.42], "Si105": [9.08, 8.95, 5.56], "Si106": [8.24, 3.81, 9.94], "Si107": [8.0, 8.72, 10.49], "Si108": [11.24, 5.53, 6.93], "Si109": [9.53, 4.71, 0.82], "Zn110": [4.78, 4.21, 3.66]}}, "gap_in_hse06_ev": 5.53, "gap_in_r2scan_ev": 4.51, "levels": [{"charges": "0/−1", "above_valence_edge_in_hse06_ev": 1.06, "below_conduction_edge_in_hse06_ev": 4.47, "above_valence_edge_in_r2scan_ev": 0.14, "notes_on_hse06": ["Here a carrier lies mainly on the film's atoms beyond the defect's first neighbours at charge 0, in a trap that the film has anyway or that the defect made."]}], "states_in_hse06": [{"charge": "0", "unpaired_electrons": 1, "carriers": "some trapped elsewhere in the film", "lowest_of_the_charges_tried_at_fermi_levels": "below 1.06 eV", "formation_energy_in_r2scan_ev": 7.95, "bonds_of_the_added_Zn": "O at 1.94, O at 2.00, O at 2.02, O at 2.17, O at 2.24 Å", "atoms_with_most_spin": [{"atom": "O57", "spin": 0.63, "from_the_added_atom_angstrom": 7.3, "bonds": "La at 2.37, La at 2.41, La at 2.48 Å"}, {"atom": "O34", "spin": 0.35, "from_the_added_atom_angstrom": 7.4, "bonds": "La at 2.39, La at 2.39, La at 2.42 Å"}], "other_minima": [{"uncorrected_energy_over_this_in_hse06_ev": 0.32, "unpaired_electrons": 1}, {"uncorrected_energy_over_this_in_hse06_ev": 0.53, "unpaired_electrons": 1, "carriers": "on or beside the defect"}, {"uncorrected_energy_over_this_in_hse06_ev": 0.56, "unpaired_electrons": 1, "carriers": "on or beside the defect"}], "unpaired_electrons_tried_in_either_method": [1], "starts": {"HSE06": 4, "r²SCAN": 9}, "largest_force_ev_per_angstrom": 0.015, "relaxed_positions_of_atoms_that_moved_over_0.15_angstrom": {"La1": [4.51, 8.17, 8.8], "La3": [0.38, 7.95, 4.08], "La5": [7.48, 11.11, 7.89], "La8": [8.39, 6.58, 8.3], "La10": [11.36, 8.85, 8.51], "La11": [2.44, 5.22, 6.75], "La13": [10.23, 7.85, 0.77], "La14": [6.3, 6.19, 0.8], "La16": [12.28, 11.4, 2.42], "La17": [9.07, 5.49, 3.82], "La19": [8.16, 10.63, 3.02], "O20": [4.61, 10.26, 1.67], "O21": [6.64, 3.99, 1.89], "O22": [2.68, 7.27, 10.32], "O23": [6.25, 9.01, 4.07], "O25": [8.51, 8.95, 7.32], "O26": [0.41, 6.17, 5.66], "O27": [2.24, 9.37, 0.57], "O29": [6.8, 8.05, 9.42], "O30": [4.64, 5.59, 10.75], "O32": [2.67, 1.33, 0.59], "O34": [11.12, 9.31, 2.44], "O35": [10.75, 8.72, 6.02], "O38": [2.22, 9.62, 9.5], "O39": [0.19, 4.37, 7.42], "O41": [10.81, 6.69, 8.1], "O42": [6.83, 6.36, 3.68], "O44": [4.66, 5.93, 7.92], "O45": [4.04, 7.71, 1.5], "O46": [9.27, 1.2, 7.53], "O47": [9.3, 8.08, 10.09], "O49": [7.44, 8.33, 0.41], "O50": [4.65, 5.16, 5.47], "O51": [6.62, 3.27, 4.74], "O53": [2.39, 4.76, 9.63], "O54": [4.52, 5.46, 2.31], "O57": [9.51, 10.1, 1.01], "O59": [8.48, 7.85, 4.89], "O60": [10.84, 5.4, 0.08], "O61": [4.05, 9.73, 6.87], "O65": [6.24, 7.21, 6.15], "O66": [2.4, 5.81, 0.65], "O67": [10.89, 6.46, 2.96], "O68": [6.7, 1.44, 6.58], "O69": [6.39, 0.6, 4.09], "O71": [7.27, 5.0, 10.22], "O72": [6.83, 4.87, 7.22], "O77": [2.33, 3.41, 5.41], "O81": [5.25, -0.01, 9.24], "O82": [2.08, 6.48, 3.06], "O83": [5.54, 2.61, 11.34], "O84": [0.32, 10.96, 4.6], "O86": [2.32, 0.83, 6.19], "O87": [9.37, 4.35, 8.86], "O88": [8.81, 10.43, 5.14], "O89": [4.67, 9.02, 10.99], "Si91": [6.83, 7.65, 4.66], "Si92": [3.03, 5.71, 10.74], "Si94": [3.25, 6.35, 2.0], "Si97": [5.6, 5.73, 6.61], "Si98": [6.09, 1.81, 5.12], "Si103": [1.82, 8.64, 10.71], "Si105": [9.19, 9.04, 5.85], "Si107": [7.83, 8.67, 10.55], "Si108": [11.14, 5.65, 6.86], "Zn110": [5.54, 4.61, 3.74]}}, {"charge": "−1", "unpaired_electrons": 0, "lowest_of_the_charges_tried_at_fermi_levels": "above 1.06 eV", "formation_energy_in_r2scan_ev": 8.09, "correction_included_in_hse06_ev": 0.34, "bonds_of_the_added_Zn": "O at 1.96, O at 2.00, O at 2.01, O at 2.13, O at 2.18 Å", "unpaired_electrons_tried_in_either_method": [0], "starts": {"HSE06": 2, "r²SCAN": 8}, "largest_force_ev_per_angstrom": 0.014, "relaxed_positions_of_atoms_that_moved_over_0.15_angstrom": {"La1": [4.58, 7.88, 8.78], "La4": [5.19, 3.47, 9.38], "La5": [7.38, 11.38, 8.01], "La6": [5.48, 0.08, 11.49], "La10": [11.38, 8.87, 8.61], "La11": [2.48, 5.05, 6.81], "La14": [6.28, 6.16, 0.75], "La16": [12.14, 11.29, 2.4], "La17": [8.97, 5.53, 3.88], "O20": [4.69, 10.24, 1.61], "O21": [6.68, 3.99, 1.98], "O22": [2.66, 7.29, 10.32], "O27": [2.32, 9.46, 0.49], "O28": [11.87, 0.56, 7.56], "O29": [6.87, 8.03, 9.22], "O30": [4.58, 5.57, 10.7], "O34": [11.8, 9.07, 2.32], "O35": [10.46, 8.63, 6.33], "O38": [1.99, 9.63, 9.46], "O42": [6.72, 6.37, 3.72], "O44": [4.75, 5.61, 7.94], "O45": [4.05, 7.72, 1.38], "O47": [9.29, 8.19, 9.93], "O48": [12.04, 8.29, 10.91], "O49": [7.35, 8.31, 0.25], "O50": [4.61, 4.99, 5.46], "O51": [6.62, 3.25, 4.67], "O54": [4.5, 5.47, 2.26], "O57": [9.48, 10.21, 0.91], "O58": [2.79, 7.47, 7.12], "O61": [4.09, 9.7, 7.13], "O62": [7.56, 10.33, 10.35], "O65": [5.83, 7.25, 6.11], "O66": [2.36, 5.81, 0.65], "O67": [10.79, 6.53, 3.13], "O68": [6.6, 1.69, 6.7], "O72": [7.04, 5.07, 6.9], "O73": [2.91, 8.95, 4.79], "O76": [1.46, 9.71, 6.76], "O77": [2.21, 3.3, 5.37], "O79": [10.1, 10.81, 9.0], "O81": [5.08, 0.67, 9.34], "O82": [2.09, 6.53, 3.06], "O83": [5.57, 2.65, 11.49], "O86": [2.31, 0.68, 6.16], "O88": [9.28, 9.77, 4.21], "O89": [4.68, 9.09, 10.86], "Si90": [6.13, 2.65, 1.32], "Si93": [0.96, 11.09, 5.99], "Si94": [3.24, 6.39, 1.97], "Si97": [5.58, 5.65, 6.53], "Si98": [6.06, 1.85, 5.18], "Si100": [2.89, 8.88, 6.4], "Si102": [3.93, 9.17, 0.69], "Si103": [1.79, 8.65, 10.72], "Si107": [7.8, 8.69, 10.43], "Zn110": [5.51, 4.62, 3.7]}}]}